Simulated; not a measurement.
{"formula": "TaSeS", "space_group": "R3m", "property": "band gap", "method": {"name": "HSE06, without phonons or spin–orbit coupling", "program": "dft", "known_error": "In our tests HSE06 left no gap in two magnets that are measured to have one of about 1 eV or more."}, "notes": ["The calculation keeps the crystal's symmetry, so it could miss a gap that needs orbitals or charges to order, or atoms to pair.", "Spin–orbit coupling, which is left out, can open a gap in a partly filled 4d or 5d shell.", "An atomic sphere holds only a third to three quarters of a 4d or 5d ion's spin.", "The remaining notes are on the crystal's structure and ground state.", "The magnetic orders were compared without spin–orbit coupling, which is strong on Ta, and can change which is lowest."], "caution": "The crystal's structure or ground state is in some doubt; see the notes after the results.", "values": {"band_gap_eV": 0.0, "sizes_of_the_largest_moments_within_atomic_spheres_μB": {"Ta": 0.36}}, "measured": ["Measured on TaSSe (1T, P-3m1): band gap 0 eV (a metal, no gap).", "Measured on TaSSe (phase not stated): band gap 0 eV (a metal, no gap)."], "structure": {"cell": {"a": 3.39, "c": 18.886}, "sites": [["Ta", "3a", 0, 0, 0], ["Se", "3a", 0, 0, 0.424], ["S", "3a", 0, 0, 0.2538]], "relaxed_in": "r²SCAN+rVV10", "starting_structure": "a calculated one from the Alexandria database"}, "ground_state": {"method": "r²SCAN+rVV10", "program": "dft", "energy_above_hull_meV_per_atom": 4, "band_gap_eV": 0.0, "band_gap_with_spin_orbit_eV": 0.0, "magnetic_order": "ferromagnetic", "kind_of_order_is_decided_in_this_method": false}, "notes_on_the_results": {"notes": ["It isn't counted as a half-metal in HSE06: the minority spin has a gap of 0.81 eV, but the Fermi level lies at or beyond its upper edge.", "The remaining notes are on the crystal's structure and ground state.", "The magnetic order is undecided, since the lowest states are too close to rank with confidence. DFT often gives a metal weak moments that the real one lacks, so this one's may not be real."]}, "run_times": {"this_property": ["HSE06 single point with band energies, 2 runs (3 atoms, 256 k-points, bands at 5 k-points, spin-polarised): 25 to 34 s each on 16 vCPUs (AMD EPYC).", "PBEsol+U single point, 6 runs (3 atoms, 49 k-points, spin-polarised): 4 to 6 s each on 4 vCPUs (AMD EPYC), summing to 31 s.", "PBEsol+U search for the lowest filling of the orbitals (3 atoms, 49 k-points, spin-polarised, light settings): 3 s on 4 vCPUs (AMD EPYC).", "Together these used 18 vCPU-minutes."]}}